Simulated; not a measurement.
{"formula": "Cu7P", "space_group": "Fm-3m", "property": "orbital make-up of the electronic states", "method": {"name": "r²SCAN, with Löwdin's projections of the states", "program": "our DFT code", "known_error": "In our tests on 61 crystals, our DFT code and VASP agreed within 0.05 eV on a centre and 1 point on a share nine times in ten, but another choice of orbitals often changes a share by 10 to 60% of itself, and typically moves a centre by 0.1 eV, or by 0.3 for an early metal's d and 0.7 for a metal's p."}, "notes": ["Our DFT code projects the states on free atoms' orbitals, made orthogonal by Löwdin's method, and our own script averages over energy, so counts and shares are approximate.", "A shell's centre is the mean energy of the middle 80% of its filled states, over all its element's atoms, and its marks are the means around their 10% and 90% points. Its count includes its share of the bonds, so a formally empty shell has one too.", "Energies are from the Fermi level, and states are counted down to −12 eV, or −17 for P 3p. A shell may have gaps between its marks, so its centre is a mean and needn't be a level. Weight in a distant band can pull a mark far out, and the centre too.", "Densities of states are of both spins, and are converged to about 5%, except beside narrow peaks and in dips. Those at the Fermi level are averaged over about 0.1 eV, so beside a steep edge they take in its tail."], "caution": "Some of these results are doubtful; see the notes after them.", "structure": {"cell": {"a": 7.185}, "sites": [["Cu", "4a", 0, 0, 0], ["Cu", "24d", 0, 0.25, 0.25], ["P", "4b", 0.5, 0.5, 0.5]], "relaxed_in": "r²SCAN", "starting_structure": "a calculated one from the Alexandria database"}, "values": {"filled_shells": {"Cu 3d": {"electrons_per_atom": 9.8, "centre_eV": -3.35, "lower_mark_eV": -4.9, "upper_mark_eV": -2.0}, "P 3p": {"electrons_per_atom": 4.0, "centre_eV": -5.19, "lower_mark_eV": -8.0, "upper_mark_eV": -0.9}}, "states_at_the_fermi_level_per_eV_per_atom": 0.26, "mean_states_per_eV_per_atom_in_ranges_from_the_fermi_level": {"−1.5 to 0 eV": 0.35, "−0.3 to 0 eV": 0.24, "0 to 0.3 eV": 0.32, "0 to 1.5 eV": 0.29}, "shares_at_the_fermi_level_percent": {"Cu 3d": 28, "P 3p": 16, "the rest": 56}, "states_at_the_fermi_level_per_eV_per_atom_of_its_element": {"Cu 3d": 0.084, "P 3p": 0.35}}, "ground_state": {"method": "r²SCAN", "program": "our DFT code", "energy_above_hull_meV_per_atom": 74, "magnetic_order": "none"}, "notes_on_the_results": {"notes": ["Within 1.5 eV of the Fermi level the density of states, per eV and atom and averaged over about 0.1 eV, is highest (0.58) at the lower end of that range. Within 1.5 eV of the Fermi level it is lowest (0.23) at −0.20 eV.", "The rest of the states lies in shells that aren't named, such as most elements' outer s, or in no orbital, as between the atoms. At the Fermi level it is so large that the named shells are a poor description. Most metals' empty p shells aren't projected on, so their neighbours' counts and shares take in part of that weight."]}, "run_times": {"this_property": ["Our DFT code, r²SCAN single point with density of states (8 atoms, 9×9×9 k-mesh, 16×16×16 k-mesh for the density of states): 28 s on 4 vCPUs (Intel Xeon)."]}}